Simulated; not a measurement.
{"material": "ZnS with Mg on 25% of the cation sites, stress-free", "series": ["Wurtzites with 12 Mg on cation sites, in a cell of 48 formula units, stress-free: the host changes", "ZnS with n Mg on cation sites, in a cell of 48 formula units, stress-free: the number n changes", "ZnS with 12 X on cation sites, in a cell of 48 formula units, stress-free: the element X changes"], "method": "Plane-wave PAW DFT in our DFT code, with static nuclei, in a neutral periodic cell of 48 formula units, Zn36Mg12S48. Structures were searched with the learned potential PET-MAD, which also proposed the steps, and relaxed on r²SCAN+rVV10's forces at the k-point (¼, ¼, ¼). Values in r²SCAN, PBEsol and LDA are each relaxed again in that functional, on its own lattice, and HSE06's are single points on the r²SCAN+rVV10 structures. Energies, gaps and charges are taken on four k-points that include Γ, after a search for lower electronic states, which also tries spin in the main method, and in the others if the gap is narrow. A gap is between the last filled and the first empty level there, a defect's included. The smooth cutoff is centred at 570 eV, or 510 eV in HSE06. The cell's size and c/a are free, and it keeps its hexagonal or cubic shape. The cations are in one fixed quasi-random arrangement. Coordinations are Hoppe's effective ones, with their weighted bond lengths. The layered structure is the wurtzite's own cell, relaxed with each column's mean buckling held at zero, so it needn't be a minimum. Rock salt and zinc blende have a quasi-random arrangement of their own. Two cells' levels are lined up by the mean electrostatic potential at their S atoms. There is no vibrational, surface or interface energy.", "known_errors": ["The checks against measurements give mean differences, for r²SCAN+rVV10 unless another method is named. Our marks were set beforehand. A value's is in brackets, and changes between compositions or stresses have to be within 50% of their size, with 80% going the right way.", "The lattice constant a, against AlScN and GaScN films: 0.8% off on 13 values (mark 1%); the changes are 31% off; 9 of 9 go the right way. This met our marks.", "The ratio c/a, against AlScN, AlBN, GaScN and ZnMgO films: 0.9% off on 20 values (mark 1.5%); the changes are 33% off; 12 of 12 go the right way. This met our marks.", "The HSE06 gap, against AlScN, AlBN, AlYN and ZnMgO films: 12% off on 13 values (mark 10%); the changes are 39% off; 7 of 8 go the right way. This missed our marks.", "The dopant's share past which rock salt is lower than wurtzite, against where it first appears in films: 33% off on 4 values (mark 25%). This missed our marks. It's 49% against 35 to 40% in AlScN, 37% against 58% in ZnMgO, and 19% against 30% in AlCrN.", "Other dopants weren't checked, nor the effects of vacancies or strain.", "VASP's r²SCAN+rVV10 differs by 1% on 7 energies (of 339 meV per formula unit on average).", "In undoped crystals, on 33 energies (of 350 meV per formula unit on average), the differences from the RPA are 3% for r²SCAN+rVV10, 5% for r²SCAN, 9% for PBEsol, 6% for LDA and 4% for HSE06.", "A doped cell's stress-free phases are searched twice, the second time harder. So a lower form may remain.", "Another quasi-random arrangement of the dopants changed 36 energies between phases by 5% on average, and 27 meV per formula unit at most."], "doubts": ["Some of these results are doubtful; see the notes after them."], "energy_over_the_wurtzite_phase_meV_per_formula_unit": {"layered hexagonal (held flat)": {"r²SCAN+rVV10": 277.2, "r²SCAN": 281.7, "PBEsol": 261.5, "LDA": 275.7, "HSE06": 272.1, "methods_agree_on_the_sign": "yes"}, "rock salt": {"r²SCAN+rVV10": 388.1, "PBEsol": 364.8, "LDA": 366.9, "HSE06": 464.0, "methods_agree_on_the_sign": "yes among these, but there is no value in r²SCAN"}, "zinc blende": {"r²SCAN+rVV10": 0.0, "r²SCAN": 0.5, "PBEsol": 0.5, "LDA": -0.8, "HSE06": 2.3, "methods_agree_on_the_sign": "too close to tell"}}, "lowest_of_these": {"r²SCAN+rVV10": "wurtzite or zinc blende (within 2 meV)", "r²SCAN": "wurtzite or zinc blende (within 2 meV)", "PBEsol": "wurtzite or zinc blende (within 2 meV)", "LDA": "zinc blende or wurtzite (within 2 meV)", "HSE06": "wurtzite"}, "changes": {"from": "ZnS, stress-free", "the layered hexagonal (held flat) phase's energy over the wurtzite phase's, in meV per formula unit": {"r²SCAN+rVV10": -72.5, "r²SCAN": -67.2, "PBEsol": -79.7, "LDA": -85.9, "HSE06": -63.0, "methods_agree_on_the_sign": "yes"}, "the zinc blende phase's energy over the wurtzite phase's, in meV per formula unit": {"r²SCAN+rVV10": 5.8, "r²SCAN": 5.8, "PBEsol": 6.1, "LDA": 6.1, "HSE06": 5.5, "methods_agree_on_the_sign": "yes"}, "the wurtzite phase's gap, in eV": {"r²SCAN+rVV10": 0.27, "r²SCAN": 0.27, "PBEsol": 0.24, "LDA": 0.24, "HSE06": 0.22, "methods_agree_on_the_sign": "yes"}, "the wurtzite phase's last filled and first empty levels, in eV": {"HSE06": [-0.38, -0.16]}}, "phases": {"wurtzite": {"search": "PET-MAD relaxed 51 starts, of which 51 kept this phase, and r²SCAN+rVV10 refined 2.", "r²SCAN+rVV10": {"a_A": 3.846, "c_A": 6.284, "c_over_a": 1.634, "mean_u": 0.3753, "least_and_most_buckling_of_a_column_A": [0.7, 0.82], "volume_per_cation_site_A3": 40.26, "by_element": {"Zn": {"coordination": 4.0, "bond_A": 2.334, "bader_charge_e": 0.97}, "Mg": {"coordination": 4.0, "bond_A": 2.424, "bader_charge_e": 1.67}, "S": {"coordination": 4.0, "bond_A": 2.353, "bader_charge_e": -1.15}}}, "r²SCAN": {"a_A": 3.861, "c_A": 6.306}, "PBEsol": {"a_A": 3.84, "c_A": 6.271}, "LDA": {"a_A": 3.797, "c_A": 6.207}, "gap_eV": {"r²SCAN+rVV10": 3.05, "r²SCAN": 3.05, "PBEsol": 2.4, "LDA": 2.43, "HSE06": 3.72}}, "layered hexagonal (held flat)": {"r²SCAN+rVV10": {"a_A": 4.028, "c_A": 5.631, "c_over_a": 1.398, "mean_u": 0.5, "least_and_most_buckling_of_a_column_A": [0.0, 0.0], "volume_per_cation_site_A3": 39.56, "by_element": {"Zn": {"coordination": 3.5, "bond_A": 2.328, "bader_charge_e": 1.01}, "Mg": {"coordination": 4.4, "bond_A": 2.484, "bader_charge_e": 1.69}, "S": {"coordination": 3.7, "bond_A": 2.363, "bader_charge_e": -1.18}}}, "r²SCAN": {"a_A": 4.028, "c_A": 5.735}, "PBEsol": {"a_A": 4.032, "c_A": 5.552}, "LDA": {"a_A": 3.991, "c_A": 5.484}, "gap_eV": {"r²SCAN+rVV10": 2.06, "r²SCAN": 2.18, "PBEsol": 1.44, "LDA": 1.36, "HSE06": 2.73}, "last_filled_and_first_empty_levels'_shifts_from_the_wurtzite_phase_eV": {"HSE06": [0.31, -0.68]}}, "rock salt": {"search": "PET-MAD relaxed 67 starts, of which 20 kept this phase, and r²SCAN+rVV10 refined 5.", "r²SCAN+rVV10": {"a_A": 5.085, "volume_per_cation_site_A3": 32.88, "by_element": {"Zn": {"coordination": 5.9, "bond_A": 2.528, "bader_charge_e": 1.05}, "Mg": {"coordination": 6.0, "bond_A": 2.573, "bader_charge_e": 1.7}, "S": {"coordination": 5.9, "bond_A": 2.538, "bader_charge_e": -1.21}}}, "PBEsol": {"a_A": 5.124}, "LDA": {"a_A": 5.015}, "gap_eV": {"r²SCAN+rVV10": 0.96, "PBEsol": 1.12, "LDA": 0.37, "HSE06": 1.52}, "last_filled_and_first_empty_levels'_shifts_from_the_wurtzite_phase_eV": {"HSE06": [0.26, -1.94]}}, "zinc blende": {"search": "PET-MAD relaxed 51 starts, of which 51 kept this phase, and r²SCAN+rVV10 refined 2.", "r²SCAN+rVV10": {"a_A": 5.438, "volume_per_cation_site_A3": 40.21, "by_element": {"Zn": {"coordination": 4.0, "bond_A": 2.334, "bader_charge_e": 0.97}, "Mg": {"coordination": 4.0, "bond_A": 2.421, "bader_charge_e": 1.67}, "S": {"coordination": 4.0, "bond_A": 2.353, "bader_charge_e": -1.14}}}, "r²SCAN": {"a_A": 5.458}, "PBEsol": {"a_A": 5.429}, "LDA": {"a_A": 5.37}, "gap_eV": {"r²SCAN+rVV10": 2.97, "r²SCAN": 2.98, "PBEsol": 2.32, "LDA": 2.36, "HSE06": 3.65}, "last_filled_and_first_empty_levels'_shifts_from_the_wurtzite_phase_eV": {"HSE06": [-0.01, -0.08]}}}, "r²SCAN+rVV10_structure_of_the_wurtzite_phase": {"cell_A": [[11.539, 0.0, 0.0], [0.0, 13.324, 0.0], [0.0, 0.0, 12.568]], "fractional_positions": {"Zn": "0.9987 0.0023 0.9997; 0.1628 0.2515 0.0016; 0.9994 0.1653 0.2500; 0.1641 0.4144 0.2482; 0.9966 0.0010 0.5001; 0.1610 0.2516 0.4990; 0.9974 0.1675 0.7504; 0.1615 0.4156 0.7523; 0.9990 0.4982 0.9988; 0.0001 0.6680 0.2519; 0.1628 0.9188 0.2522; 0.9976 0.4994 0.5018; 0.1616 0.7510 0.5005; 0.9960 0.6657 0.7479; 0.1612 0.9174 0.7483; 0.3309 0.1689 0.2535; 0.5013 0.4130 0.2512; 0.5043 0.2499 0.4974; 0.3322 0.4981 0.0030; 0.5025 0.7484 0.9983; 0.5015 0.9192 0.2524; 0.5047 0.7510 0.5024; 0.5033 0.9154 0.7487; 0.8346 0.2495 0.9984; 0.6689 0.1641 0.2539; 0.6707 0.9991 0.5007; 0.8343 0.2494 0.5017; 0.6712 0.1649 0.7469; 0.8353 0.4166 0.7509; 0.6685 0.5020 0.9988; 0.8358 0.7492 0.9989; 0.8359 0.9179 0.2512; 0.6711 0.5006 0.5025; 0.8342 0.7500 0.5007; 0.6718 0.6690 0.7510; 0.8360 0.9168 0.7485", "Mg": "0.1617 0.7493 0.9989; 0.3313 0.0003 0.0019; 0.5022 0.2528 0.0028; 0.3330 0.9996 0.4967; 0.3308 0.1656 0.7470; 0.5028 0.4164 0.7480; 0.3326 0.6674 0.2499; 0.3316 0.4988 0.4967; 0.3320 0.6674 0.7490; 0.6704 0.9978 0.9987; 0.8348 0.4148 0.2484; 0.6680 0.6690 0.2484", "S": "0.9997 0.0013 0.1862; 0.1644 0.2488 0.1879; 0.9980 0.1657 0.4363; 0.1581 0.4149 0.4336; 0.9984 0.0030 0.6860; 0.1584 0.2525 0.6848; 0.9995 0.1676 0.9367; 0.1654 0.4166 0.9387; 0.0048 0.5040 0.1845; 0.1611 0.7545 0.1913; 0.9982 0.6648 0.4382; 0.1582 0.9154 0.4372; 0.9992 0.5001 0.6877; 0.1581 0.7525 0.6866; 0.9936 0.6607 0.9330; 0.1599 0.9195 0.9335; 0.3322 0.0014 0.1968; 0.5014 0.2464 0.1959; 0.3317 0.1744 0.4392; 0.5081 0.4157 0.4374; 0.3328 0.9920 0.6897; 0.5066 0.2454 0.6830; 0.3283 0.1717 0.9397; 0.5009 0.4234 0.9403; 0.3334 0.4929 0.1896; 0.4999 0.7572 0.1835; 0.3335 0.6741 0.4434; 0.5077 0.9148 0.4375; 0.3263 0.4954 0.6887; 0.5073 0.7507 0.6875; 0.3366 0.6636 0.9428; 0.4999 0.9120 0.9339; 0.6684 0.9996 0.1923; 0.8333 0.2433 0.1846; 0.6698 0.1650 0.4394; 0.8337 0.4152 0.4420; 0.6693 0.9989 0.6872; 0.8341 0.2512 0.6875; 0.6717 0.1684 0.9325; 0.8331 0.4156 0.9378; 0.6621 0.4978 0.1840; 0.8400 0.7539 0.1849; 0.6686 0.6660 0.4418; 0.8343 0.9154 0.4374; 0.6745 0.5043 0.6879; 0.8345 0.7520 0.6863; 0.6695 0.6676 0.9376; 0.8408 0.9129 0.9340"}}, "notes_on_the_results": {"doubts": ["In r²SCAN, the rock salt phase distorted past our own limit of 0.40 Å rms. It ended 0.44 Å rms from that lattice's sites."]}, "run_times": ["one phase's search with PET-MAD, and its r²SCAN+rVV10 relaxations in our DFT code, 6 runs (96 atoms): 103 to 624 s each on 8 vCPUs (AMD EPYC 9755, Intel Xeon).", "one route's r²SCAN+rVV10 relaxations and elastic bands in our DFT code, with starts and steps from PET-MAD (96 atoms): 948 s on 8 vCPUs (Intel Xeon 6975P-C).", "r²SCAN+rVV10 single points in our DFT code, with a search for lower electronic states and Bader charges (96 atoms): 943 s on 8 vCPUs (AMD EPYC 9755).", "the phases, bands and saddle relaxed again in r²SCAN, in our DFT code, with steps from PET-MAD (96 atoms): 1,952 s on 8 vCPUs (AMD EPYC 9755).", "r²SCAN single points in our DFT code, with a search for lower electronic states (96 atoms): 182 s on 8 vCPUs (AMD EPYC 9755).", "the phases, bands and saddle relaxed again in PBEsol, in our DFT code, with steps from PET-MAD (96 atoms): 928 s on 8 vCPUs (AMD EPYC 9755).", "PBEsol single points in our DFT code, with a search for lower electronic states (96 atoms): 155 s on 8 vCPUs (AMD EPYC 9755).", "the phases, bands and saddle relaxed again in LDA, in our DFT code, with steps from PET-MAD (96 atoms): 737 s on 8 vCPUs (AMD EPYC 9755).", "LDA single points in our DFT code, with a search for lower electronic states (96 atoms): 304 s on 8 vCPUs (AMD EPYC 9755).", "HSE06 single points in our DFT code, with a search for lower electronic states (96 atoms): 77 s on one H100."]}